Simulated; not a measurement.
{"series": "Guests on S's site in ZnS (F-43m)", "what_changes": "the guest", "about": "These values are gathered from the members' own records, and the series may have further members that aren't given here. A pair of members is compared in the methods that have both. The methods disagree on it if two put it in opposite orders, each by more than any stated margin, and it's otherwise too close to tell if one is within that margin. Signs are counted likewise. A percentage is null where the mean size is within the margin. Agreement between methods doesn't show that they're right.", "quantities": [{"quantity": "the donor level, at which it stops being positive, in eV below the conduction-band bottom", "methods_and_checks": ["Each member is one guest atom in a supercell at one k-point, corrected for the cell's size, and usually by a larger cell in r²SCAN, which in narrow gaps has four. With VASP its structures were searched for in PBEsol and relaxed in r²SCAN, with rVV10 where that is named. The hybrids HSE06 and DD-RSH-CAM, in our DFT code, start mainly from those and from each other's, and r²SCAN's levels are set against HSE06's band edges, so the three aren't independent. Spin–orbit coupling is left out. Where an element has several sites, members may be on different ones. A value that isn't settled is left out, and the members' own records have further doubts. On 104 measured levels r²SCAN was 14% of the gap off on average, which passed our mark. It missed on 3d metals on a site and in Ge. On 105 measured levels HSE06 was 13% of the gap off on average, which passed our mark. It missed on 3d metals on a site, on interstitials and in Ge. On 98 measured levels DD-RSH-CAM was 16% of the gap off on average, which passed our mark. It missed on 3d metals on a site, on interstitials, in Ge, on single acceptors, on interstitial hydrogen and on 3d metals. The tests of the method as it's run here weren't blind: the calculation, and our rules for which values count, were refined after results on those cases had been seen, though nothing was fitted to them. In earlier blind tests against measurement, all three passed our mark on hydrogen and missed it on single donors, and r²SCAN passed it on 3d metals and missed it on single acceptors. A level in the gap is never negative, so the tally of signs says nothing here."], "members": [{"member": "H", "note": "It is (+1/−1) in each method.", "r²SCAN": 0.91, "HSE06": 0.82, "DD-RSH-CAM": 1.09}, {"member": "N", "note": "It is (+2/0) in HSE06 and DD-RSH-CAM. None is counted, though there may be one, in r²SCAN. It has no larger supercell.", "HSE06": 3.27, "DD-RSH-CAM": 3.61}, {"member": "O", "note": "None was found in each method."}, {"member": "F", "note": "It is (+1/−1) in each method.", "r²SCAN": 0.83, "HSE06": 0.74, "DD-RSH-CAM": 1.03}, {"member": "Si", "r²SCAN": 2.34, "HSE06": 2.25, "DD-RSH-CAM": 2.48}, {"member": "P", "note": "None is counted, though there may be one, in r²SCAN. At a charge of +1 the larger supercell gave no usable energy for its lowest state. It was also given starting structures that our other runs suggested, which other members may have lacked.", "HSE06": 2.86, "DD-RSH-CAM": 3.08}, {"member": "Cl", "note": "It is (+1/−1) in r²SCAN and DD-RSH-CAM. A hydrogen-like model gives it in HSE06.", "r²SCAN": 0.05, "HSE06": 0.04, "DD-RSH-CAM": 0.12}, {"member": "Ge", "r²SCAN": 2.17, "HSE06": 2.07, "DD-RSH-CAM": 2.31}, {"member": "As", "note": "It isn't settled in r²SCAN.", "HSE06": 2.9, "DD-RSH-CAM": 3.21}, {"member": "Se", "note": "None was found in each method."}, {"member": "Br", "note": "A hydrogen-like model gives it in each method.", "r²SCAN": 0.04, "HSE06": 0.04, "DD-RSH-CAM": 0.04}, {"member": "Sn", "r²SCAN": 1.75, "HSE06": 1.71, "DD-RSH-CAM": 1.94}, {"member": "Sb", "note": "It isn't settled in r²SCAN.", "HSE06": 2.48, "DD-RSH-CAM": 2.78}, {"member": "Te", "note": "It rests on a trapped carrier's orbital in r²SCAN.", "r²SCAN": 3.13, "HSE06": 3.31, "DD-RSH-CAM": 3.69}, {"member": "I", "note": "A hydrogen-like model gives it in each method.", "r²SCAN": 0.04, "HSE06": 0.04, "DD-RSH-CAM": 0.04}, {"member": "Bi", "r²SCAN": 2.16, "HSE06": 2.22, "DD-RSH-CAM": 2.51}], "agreement": {"margin": 0.05, "all methods": {"on_each_member's_sign": {"agree": 11, "disagree": 0, "too_close_to_tell": 3}, "on_each_pair's_order": {"agree": 84, "disagree": 0, "too_close_to_tell": 7}}, "DD-RSH-CAM against HSE06": {"on_each_member's_sign": {"agree": 11, "disagree": 0, "too_close_to_tell": 3}, "on_each_pair's_order": {"agree": 85, "disagree": 0, "too_close_to_tell": 6}, "mean_difference": 0.227, "mean_absolute_difference_as_percent_of_the_mean_size": 12.8, "mean_absolute_difference_in_changes_between_members_as_percent_of_their_mean_size": 9.2}, "r²SCAN against HSE06": {"on_each_member's_sign": {"agree": 7, "disagree": 0, "too_close_to_tell": 3}, "on_each_pair's_order": {"agree": 40, "disagree": 0, "too_close_to_tell": 5}, "mean_difference": 0.018, "mean_absolute_difference_as_percent_of_the_mean_size": 5.0, "mean_absolute_difference_in_changes_between_members_as_percent_of_their_mean_size": 7.1}}}, {"quantity": "the acceptor level, at which it turns negative, in eV above the valence-band top", "methods_and_checks": ["Each member is one guest atom in a supercell at one k-point, corrected for the cell's size, and usually by a larger cell in r²SCAN, which in narrow gaps has four. With VASP its structures were searched for in PBEsol and relaxed in r²SCAN, with rVV10 where that is named. The hybrids HSE06 and DD-RSH-CAM, in our DFT code, start mainly from those and from each other's, and r²SCAN's levels are set against HSE06's band edges, so the three aren't independent. Spin–orbit coupling is left out. Where an element has several sites, members may be on different ones. A value that isn't settled is left out, and the members' own records have further doubts. On 104 measured levels r²SCAN was 14% of the gap off on average, which passed our mark. It missed on 3d metals on a site and in Ge. On 105 measured levels HSE06 was 13% of the gap off on average, which passed our mark. It missed on 3d metals on a site, on interstitials and in Ge. On 98 measured levels DD-RSH-CAM was 16% of the gap off on average, which passed our mark. It missed on 3d metals on a site, on interstitials, in Ge, on single acceptors, on interstitial hydrogen and on 3d metals. The tests of the method as it's run here weren't blind: the calculation, and our rules for which values count, were refined after results on those cases had been seen, though nothing was fitted to them. In earlier blind tests against measurement, all three passed our mark on hydrogen and missed it on single donors, and r²SCAN passed it on 3d metals and missed it on single acceptors. A level in the gap is never negative, so the tally of signs says nothing here."], "members": [{"member": "H", "note": "It is (+1/−1) in each method.", "r²SCAN": 2.47, "HSE06": 2.55, "DD-RSH-CAM": 3.0}, {"member": "B", "r²SCAN": 1.65, "HSE06": 1.75, "DD-RSH-CAM": 2.3}, {"member": "C", "r²SCAN": 1.04, "HSE06": 1.03, "DD-RSH-CAM": 1.58}, {"member": "N", "note": "It isn't settled in r²SCAN. It has no larger supercell.", "HSE06": 0.28, "DD-RSH-CAM": 0.79}, {"member": "O", "note": "None was found in each method."}, {"member": "F", "note": "It is (+1/−1) in each method.", "r²SCAN": 2.54, "HSE06": 2.64, "DD-RSH-CAM": 3.06}, {"member": "Si", "note": "It isn't settled in r²SCAN.", "HSE06": 1.87, "DD-RSH-CAM": 2.36}, {"member": "P", "note": "It rests on a trapped carrier's orbital in r²SCAN. At a charge of +1 the larger supercell gave no usable energy for its lowest state. It was also given starting structures that our other runs suggested, which other members may have lacked.", "r²SCAN": 1.01, "HSE06": 0.86, "DD-RSH-CAM": 1.31}, {"member": "Cl", "note": "It is (+1/−1) in r²SCAN and DD-RSH-CAM. None was found in HSE06.", "r²SCAN": 3.32, "DD-RSH-CAM": 3.97}, {"member": "Ge", "note": "It isn't settled in r²SCAN.", "HSE06": 2.02, "DD-RSH-CAM": 2.51}, {"member": "As", "note": "It rests on a trapped carrier's orbital in r²SCAN.", "r²SCAN": 1.25, "HSE06": 1.1, "DD-RSH-CAM": 1.54}, {"member": "Se", "note": "None was found in each method."}, {"member": "Br", "note": "None was found in each method."}, {"member": "Sn", "r²SCAN": 2.3, "HSE06": 2.32, "DD-RSH-CAM": 2.81}, {"member": "Sb", "note": "It rests on a trapped carrier's orbital in r²SCAN.", "r²SCAN": 1.64, "HSE06": 1.53, "DD-RSH-CAM": 1.99}, {"member": "Te", "note": "None was found in each method."}, {"member": "I", "note": "None was found in each method."}, {"member": "Bi", "r²SCAN": 1.87, "HSE06": 1.79, "DD-RSH-CAM": 2.25}], "agreement": {"margin": 0.05, "all methods": {"on_each_member's_sign": {"agree": 13, "disagree": 0}, "on_each_pair's_order": {"agree": 71, "disagree": 0, "too_close_to_tell": 4}}, "HSE06 against DD-RSH-CAM": {"on_each_member's_sign": {"agree": 12, "disagree": 0}, "on_each_pair's_order": {"agree": 64, "disagree": 0, "too_close_to_tell": 2}, "mean_difference": -0.48, "mean_absolute_difference_as_percent_of_the_mean_size": 22.6, "mean_absolute_difference_in_changes_between_members_as_percent_of_their_mean_size": 5.8}, "r²SCAN against DD-RSH-CAM": {"on_each_member's_sign": {"agree": 10, "disagree": 0}, "on_each_pair's_order": {"agree": 41, "disagree": 0, "too_close_to_tell": 4}, "mean_difference": -0.472, "mean_absolute_difference_as_percent_of_the_mean_size": 19.8, "mean_absolute_difference_in_changes_between_members_as_percent_of_their_mean_size": 16.1}}}, {"quantity": "formation energy from the elements at 0 K, with the Fermi level in mid-gap, in eV", "methods_and_checks": ["The guest comes from its element at 0 K, and any atom that it replaces returns to its own, so no compound limits their chemical potentials. The Fermi level is in the middle of HSE06's gap, and each method has its own lowest charge there. The elements have r²SCAN's structures and magnetic orders in each method, but for weak moments and moves worth under 0.05 eV, and any change that r²SCAN found in a larger supercell is added in each. Unless it's noted otherwise, the r²SCAN and rev-vdW-DF2 values are VASP's, shifted by our DFT code's difference from it on single points in r²SCAN. The HSE06 value comes from the same code and supercells as its levels, with no dispersion forces. The rev-vdW-DF2 value comes from single points in VASP on r²SCAN's structures and spins, at each charge within 0.5 eV of the lowest in r²SCAN. HSE06's and rev-vdW-DF2's formation energies haven't been checked against measurements."], "members": [{"member": "H", "r²SCAN": 3.32, "HSE06": 3.16, "rev-vdW-DF2": 3.16}, {"member": "C", "r²SCAN": 5.74, "rev-vdW-DF2": 5.38}, {"member": "N", "note": "It has no larger supercell.", "r²SCAN": 2.57, "HSE06": 2.71, "rev-vdW-DF2": 2.21}, {"member": "O", "r²SCAN": -0.58, "HSE06": -0.55, "rev-vdW-DF2": -0.85}, {"member": "F", "r²SCAN": -0.9, "HSE06": -0.95, "rev-vdW-DF2": -0.86}, {"member": "Si", "r²SCAN": 4.87, "HSE06": 5.1, "rev-vdW-DF2": 4.57}, {"member": "P", "note": "At a charge of +1 the larger supercell gave no usable energy for its lowest state. It was also given starting structures that our other runs suggested, which other members may have lacked.", "r²SCAN": 1.99, "HSE06": 2.1, "rev-vdW-DF2": 1.89}, {"member": "Cl", "r²SCAN": 0.12, "HSE06": 0.2, "rev-vdW-DF2": 0.1}, {"member": "Ge", "r²SCAN": 4.56, "rev-vdW-DF2": 4.3}, {"member": "As", "r²SCAN": 2.33, "HSE06": 2.45, "rev-vdW-DF2": 2.26}, {"member": "Se", "r²SCAN": 0.34, "HSE06": 0.33, "rev-vdW-DF2": 0.43}, {"member": "Br", "r²SCAN": 0.65, "HSE06": 0.62, "rev-vdW-DF2": 0.74}, {"member": "Sn", "r²SCAN": 4.95, "HSE06": 5.19, "rev-vdW-DF2": 4.69}, {"member": "Sb", "r²SCAN": 3.49, "HSE06": 3.62, "rev-vdW-DF2": 3.42}, {"member": "Te", "r²SCAN": 1.37, "HSE06": 1.37, "rev-vdW-DF2": 1.44}, {"member": "I", "r²SCAN": 1.47, "HSE06": 1.46, "rev-vdW-DF2": 1.5}, {"member": "Bi", "r²SCAN": 4.18, "HSE06": 4.33, "rev-vdW-DF2": 4.07}], "agreement": {"margin": 0.1, "all methods": {"on_each_member's_sign": {"agree": 16, "disagree": 0, "too_close_to_tell": 1}, "on_each_pair's_order": {"agree": 132, "disagree": 0, "too_close_to_tell": 4}}, "rev-vdW-DF2 against r²SCAN": {"on_each_member's_sign": {"agree": 16, "disagree": 0, "too_close_to_tell": 1}, "on_each_pair's_order": {"agree": 132, "disagree": 0, "too_close_to_tell": 4}, "mean_difference": -0.119, "mean_absolute_difference_as_percent_of_the_mean_size": 6.1, "mean_absolute_difference_in_changes_between_members_as_percent_of_their_mean_size": 7.6}, "HSE06 against r²SCAN": {"on_each_member's_sign": {"agree": 15, "disagree": 0}, "on_each_pair's_order": {"agree": 103, "disagree": 0, "too_close_to_tell": 2}, "mean_difference": 0.0647, "mean_absolute_difference_as_percent_of_the_mean_size": 4.5, "mean_absolute_difference_in_changes_between_members_as_percent_of_their_mean_size": 5.7}}}, {"quantity": "its charge with the Fermi level in mid-gap", "methods_and_checks": ["Each member is one guest atom in a supercell at one k-point, corrected for the cell's size, and usually by a larger cell in r²SCAN, which in narrow gaps has four. With VASP its structures were searched for in PBEsol and relaxed in r²SCAN, with rVV10 where that is named. The hybrids HSE06 and DD-RSH-CAM, in our DFT code, start mainly from those and from each other's, and r²SCAN's levels are set against HSE06's band edges, so the three aren't independent. Spin–orbit coupling is left out. Where an element has several sites, members may be on different ones. A value that isn't settled is left out, and the members' own records have further doubts. On 104 measured levels r²SCAN was 14% of the gap off on average, which passed our mark. It missed on 3d metals on a site and in Ge. On 105 measured levels HSE06 was 13% of the gap off on average, which passed our mark. It missed on 3d metals on a site, on interstitials and in Ge. On 98 measured levels DD-RSH-CAM was 16% of the gap off on average, which passed our mark. It missed on 3d metals on a site, on interstitials, in Ge, on single acceptors, on interstitial hydrogen and on 3d metals. The tests of the method as it's run here weren't blind: the calculation, and our rules for which values count, were refined after results on those cases had been seen, though nothing was fitted to them. In earlier blind tests against measurement, all three passed our mark on hydrogen and missed it on single donors, and r²SCAN passed it on 3d metals and missed it on single acceptors. In the tallies, a charge of 0 or two equal charges count as too close to tell."], "members": [{"member": "H", "r²SCAN": 1.0, "HSE06": 1.0, "DD-RSH-CAM": 1.0}, {"member": "C", "r²SCAN": -1.0}, {"member": "N", "note": "It has no larger supercell.", "r²SCAN": -1.0, "HSE06": -1.0, "DD-RSH-CAM": -1.0}, {"member": "O", "r²SCAN": 0.0, "HSE06": 0.0, "DD-RSH-CAM": 0.0}, {"member": "F", "r²SCAN": 1.0, "HSE06": 1.0, "DD-RSH-CAM": 1.0}, {"member": "Si", "r²SCAN": 0.0, "HSE06": 0.0, "DD-RSH-CAM": 0.0}, {"member": "P", "note": "At a charge of +1 the larger supercell gave no usable energy for its lowest state. It was also given starting structures that our other runs suggested, which other members may have lacked.", "r²SCAN": -1.0, "HSE06": -1.0, "DD-RSH-CAM": -1.0}, {"member": "Cl", "r²SCAN": 1.0, "HSE06": 1.0, "DD-RSH-CAM": 1.0}, {"member": "Ge", "r²SCAN": 0.0}, {"member": "As", "r²SCAN": -1.0, "HSE06": -1.0, "DD-RSH-CAM": -1.0}, {"member": "Se", "r²SCAN": 0.0, "HSE06": 0.0, "DD-RSH-CAM": 0.0}, {"member": "Br", "r²SCAN": 1.0, "HSE06": 1.0, "DD-RSH-CAM": 1.0}, {"member": "Sn", "r²SCAN": 0.0, "HSE06": 0.0, "DD-RSH-CAM": 1.0}, {"member": "Sb", "r²SCAN": -1.0, "HSE06": -1.0, "DD-RSH-CAM": -1.0}, {"member": "Te", "r²SCAN": 0.0, "HSE06": 0.0, "DD-RSH-CAM": 0.0}, {"member": "I", "r²SCAN": 1.0, "HSE06": 1.0, "DD-RSH-CAM": 1.0}, {"member": "Bi", "r²SCAN": 0.0, "HSE06": 0.0, "DD-RSH-CAM": 0.0}], "agreement": {"all methods": {"on_each_member's_sign": {"agree": 9, "disagree": 0, "too_close_to_tell": 6}, "on_each_pair's_order": {"agree": 69, "disagree": 0, "too_close_to_tell": 36}}, "HSE06 against r²SCAN": {"on_each_member's_sign": {"agree": 9, "disagree": 0, "too_close_to_tell": 6}, "on_each_pair's_order": {"agree": 74, "disagree": 0, "too_close_to_tell": 31}, "mean_difference": 0.0, "mean_absolute_difference_as_percent_of_the_mean_size": 0.0, "mean_absolute_difference_in_changes_between_members_as_percent_of_their_mean_size": 0.0}, "DD-RSH-CAM against r²SCAN": {"on_each_member's_sign": {"agree": 9, "disagree": 0, "too_close_to_tell": 6}, "on_each_pair's_order": {"agree": 69, "disagree": 0, "too_close_to_tell": 36}, "mean_difference": 0.0667, "mean_absolute_difference_as_percent_of_the_mean_size": 11.1, "mean_absolute_difference_in_changes_between_members_as_percent_of_their_mean_size": 14.9}}}, {"quantity": "the distance from the guest to its nearest atom at that charge, in Å", "methods_and_checks": ["It is VASP's, in the first supercell, after a search in PBEsol, and wasn't checked against measurement. Each functional relaxes from the last one's structure, and stops once it's predicted to gain under 8 meV more (16 in r²SCAN, after its first step), so distances may be a few hundredths of an Å off its own minimum, or still the last one's."], "members": [{"member": "H", "r²SCAN": 1.8}, {"member": "C", "r²SCAN": 1.97}, {"member": "N", "note": "It has no larger supercell.", "r²SCAN": 1.96}, {"member": "O", "r²SCAN": 2.07}, {"member": "F", "r²SCAN": 2.05}, {"member": "Si", "r²SCAN": 2.32}, {"member": "P", "note": "At a charge of +1 the larger supercell gave no usable energy for its lowest state. It was also given starting structures that our other runs suggested, which other members may have lacked.", "r²SCAN": 2.26}, {"member": "Cl", "r²SCAN": 2.52}, {"member": "Ge", "r²SCAN": 2.36}, {"member": "As", "r²SCAN": 2.33}, {"member": "Se", "r²SCAN": 2.41}, {"member": "Br", "r²SCAN": 2.59}, {"member": "Sn", "r²SCAN": 2.48}, {"member": "Sb", "r²SCAN": 2.46}, {"member": "Te", "r²SCAN": 2.54}, {"member": "I", "r²SCAN": 2.68}, {"member": "Bi", "r²SCAN": 2.54}]}]}